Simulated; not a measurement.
{"material": "P4/mmm CuAu(101) on R-3 CaSnO₃(10-14)", "family": "metals on semiconductors and insulators", "design": {"substrate": "CaSnO3 R-3", "film": "CuAu", "fit": 1}, "method": "One abrupt interface between two stoichiometric slabs in vacuum, at 0 K, with the film strained to the substrate. Indices are on the axes of each space group's standard setting. Each crystal was relaxed beforehand in r²SCAN+rVV10 in VASP. The learned potential PET-MAD ranked its faces and endings, and with D3 chose the arrangement, and but for magnetic metals and some other magnets set the film's thinning and inner displacements and each slab's far face, which DFT holds as they are. r²SCAN+rVV10 in our DFT code (PAW, 480 eV, dipole correction) relaxed up to 6 Å on each side of the interface, and the same atoms of each slab alone, for up to three pairs of endings. The values are those of the pair with the highest work of separation less the cost of its two cuts, which is the potential's less what the bare slabs gain in DFT. Band edges are those of the unstrained bulk crystals in HSE06, plus any spin–orbit shift from r²SCAN in VASP, lined up by the atoms' potentials in each slab's middle, and followed to the interface along any field there.", "check_against_measurements": {"summary": "The barriers were compared with published measurements on 249 pairs, whatever face was measured and with a pair's two barriers related by its measured gap, and were 0.45 eV off for electrons and 0.53 for holes (root mean square), with the largest misses on wide gaps. Their differences between two substrates under one metal beat predicting none, though for electrons only narrowly without the gaps of over 5 eV, but those between two metals on one substrate didn't: they were 0.44 eV off against 0.38, though 70% of those measured at 0.2 eV or more had the right sign. The works were compared with those of 62 pairs, mostly from liquid drops on ceramics or glass and then raised by 28% (the median by which the solid metals' calculated surface energies exceed their liquids' measured surface tensions), and were 0.76 J/m² too high on average, most of all on nitrides, SiC and diamond, and their differences were worse than predicting none (1.04 against 0.54 J/m²). The dipole is unchecked. Where two metals' barriers were calculated to differ by 0.65 eV or more, the measured difference was typically a third of that, so a ranking of metals is the calculation's, and may not hold in real contacts. The 25 electron barriers that were calculated at 0.6 eV or less, with 1.5 eV or more for holes, were 0.5 eV too low on average. About a fifth of the library was added after this comparison: most of its magnets, ordered alloys and semimetals, every crystal of over 24 atoms, and those with Pr, Nd or a noble gas. Eleven electron barriers with those metals, seven of them Cr's, were then 0.77 eV off, or 0.43 without Cr on BN, which was 2.2 eV too low. Three more were stopped unfinished.", "properties": {"electron barrier": {"bar": "missed, with an error in a change of substrate of 0.63 eV, against a bar of 0.40 and 1.31 for predicting no change", "least_change_taken_as_resolved": "0.65 eV"}, "hole barrier": {"bar": "missed, with an error in a change of substrate of 0.80 eV, against a bar of 0.40 and 1.71 for predicting no change", "least_change_taken_as_resolved": "0.8 eV"}}, "failed": {"a barrier's change between two metals on one substrate": "an error of 0.44 eV, against a bar of 0.40 and 0.38 for predicting no change", "work of separation": "an error in a change of 1.04 J/m², against a bar of 0.45 and 0.54 for predicting no change"}}, "warnings": ["Nothing tests how far the two crystals would react in time, or whether this interface could be grown. Other faces, endings or oxygen contents can give very different values."], "caution": "Some of these results are doubtful; see the notes after them.", "substrate": {"formula": "CaSnO3", "space_group": "R-3", "face": "(10-14)", "cells_in_the_ending": 1, "outer_planes_before_relaxing": "O, SnO₂ at 0.8 Å, Ca at 1.1 Å, CaSn at 1.5 Å", "on_the_relaxed_bare_face": "each element's outermost atom lies at a depth of 0.0 Å for O, 1.0 Å for Sn and 1.1 Å for Ca", "hse06_gap_eV": 4.8, "r2scan_rvv10_gap_without_spin_orbit_coupling_eV": 3.74, "spin_orbit_coupling_included": true, "bare_ionisation_energy_eV": 7.89, "bare_electron_affinity_eV": 3.09}, "film": {"formula": "CuAu", "space_group": "P4/mmm", "face": "(101)", "cells_in_the_ending": 1, "outer_planes_before_relaxing": "CuAu, CuAu at 2.2 Å", "on_the_relaxed_bare_face": "each element's outermost atom lies at a depth of 0.0 Å for Au and 0.1 Å for Cu", "note": "The lattice lengths are the unstrained crystal's, and the bare levels the strained film's.", "bare_work_function_eV": 5.1}, "fit": "7 cells of CuAu(101) on 2 of CaSnO₃(10-14), with [1-1-1] along [1-210], in 89.6 Å² and 224 atoms; the film is strained by +3.1% and −4.6% in the plane and +1.5% along its normal", "values": {"electron_barrier_eV": 1.27, "hole_barrier_eV": 3.54, "work_of_separation_J_per_m2": 1.18, "shortest_distance_across_A": 1.92, "interface_dipole_eV": 0.75}, "standard_errors": {}, "definitions": {"electron_barrier_eV": "The substrate's conduction edge less the Fermi level.", "hole_barrier_eV": "The Fermi level less the substrate's valence edge.", "work_of_separation_J_per_m2": "The energy to part the interface into two relaxed slabs, with the film still strained.", "shortest_distance_across_A": "The shortest distance between an atom of the substrate and one of the film.", "interface_dipole_eV": "How far joining raises the film's levels against the substrate's, from where a common vacuum level puts them."}, "search": ["the learned potential PET-MAD, with D3's dispersion, relaxed 32 placings, and has a work of separation of 1.24 J/m² for this one", "CaSnO₃ ends, before relaxing and in one cell of its face, in O, SnO₂ at 0.8 Å, Ca at 1.1 Å, CaSn at 1.5 Å", "CuAu ends, before relaxing and in one cell of its face, in CuAu, CuAu at 2.2 Å", "CuAu's (101) is (111) on the fcc-like axes that are often used for it"], "other_endings": [], "bonding": "shortest distance across 1.92 Å (Cu–O, the film's atom first); contacts within 1.17 times their covalent radii and 0.7 Å of both atoms' shortest: Cu–O 5.6 per nm² at 1.92–2.17 Å, Au–Sn 2.2 per nm² at 2.79–2.91 Å, Cu–Ca 2.2 per nm² at 2.91–3.16 Å, Au–Ca 5.6 per nm² at 3.09–3.61 Å", "structure": {"cell_A": [[5.504, 0.0, 0.0], [0.0, 16.278, 0.0], [0.0, 0.0, 48.0]], "symbols": "O O O Sn Ca Ca Sn O O O O O O Sn Ca Ca Sn O O O O O O Sn Ca Ca Sn O O O O O O Sn Ca Ca Sn O O O O O O Sn Ca Ca Sn O O O O O O Sn Ca Ca Sn O O O O O O Sn Ca Ca Sn O O O O O O Sn Ca Ca Sn O O O O O O Sn Ca Ca Sn O O O O O O Sn Ca Ca Sn O O O O O O Sn Ca Ca Sn O O O O O O Sn Ca Ca Sn O O O O O O Sn Ca Ca Sn O O O O O O Sn Ca Ca Sn O O O Cu Au Cu Au Cu Au Cu Au Cu Au Cu Au Cu Au Cu Au Cu Au Cu Au Cu Au Cu Au Cu Au Cu Au Cu Au Cu Au Cu Au Cu Au Cu Au Cu Au Cu Au Cu Au Cu Au Cu Au Cu Au Cu Au Cu Au Cu Au Cu Au Cu Au Cu Au Cu Au Cu Au Cu Au Cu Au Cu Au Cu Au Cu Au Cu Au Cu Au Cu Au Cu Au", "substrate_atoms": 140, "positions_from_the_learned_potential_A": [[3.83, 0.21, 7.42], [5.06, 5.6, 8.04], [0.91, 1.28, 8.13], [5.43, 7.57, 8.39], [5.49, 3.33, 8.5], [2.92, 5.33, 8.8], [2.73, 0.9, 8.94], [1.75, 7.17, 9.27], [3.36, 2.91, 9.14], [4.33, 8.09, 10.04], [1.13, 4.16, 10.27], [2.09, 1.3, 10.95], [3.7, 5.09, 11.0], [2.74, 3.21, 11.21], [2.74, 7.13, 11.48], [0.01, 0.78, 11.74], [0.0, 4.69, 11.92], [4.54, 2.82, 12.13], [0.66, 6.6, 12.24], [1.63, 3.71, 12.88], [3.88, 7.91, 13.26], [4.84, 5.01, 13.92], [0.96, 0.67, 13.98], [0.0, 6.93, 14.21], [0.0, 2.7, 14.41], [2.75, 4.5, 14.71], [2.75, 0.27, 14.91], [1.79, 6.53, 15.14], [3.42, 2.19, 15.2], [4.38, 7.43, 15.86], [1.12, 3.49, 16.24], [2.09, 0.59, 16.9], [3.71, 4.39, 16.96], [2.75, 2.51, 17.19], [2.75, 6.43, 17.39], [0.0, 0.08, 17.69], [5.5, 3.99, 17.89], [4.54, 2.11, 18.12], [0.67, 5.91, 18.18], [1.63, 3.01, 18.84], [3.88, 7.21, 19.22], [4.84, 4.31, 19.88], [0.96, 8.11, 19.94], [0.0, 6.23, 20.17], [0.0, 2.01, 20.36], [2.75, 3.8, 20.67], [2.75, 7.71, 20.86], [1.79, 5.83, 21.09], [3.42, 1.5, 21.16], [4.38, 6.73, 21.81], [1.12, 2.8, 22.2], [2.09, 8.03, 22.85], [3.71, 3.69, 22.94], [2.75, 1.82, 23.16], [2.74, 5.73, 23.32], [5.5, 7.55, 23.58], [0.01, 3.28, 23.86], [4.55, 1.42, 24.12], [0.64, 5.22, 24.1], [1.64, 2.35, 24.84], [3.84, 6.55, 25.14], [4.84, 3.65, 25.89], [0.99, 7.46, 25.76], [5.49, 5.61, 26.04], [5.5, 1.23, 26.35], [2.8, 3.15, 26.68], [2.73, 7.13, 26.78], [1.74, 5.2, 27.04], [3.39, 0.8, 27.12], [4.5, 6.42, 27.64], [3.83, 8.35, 7.42], [5.06, 13.74, 8.04], [0.91, 9.42, 8.13], [5.43, 15.7, 8.39], [5.49, 11.47, 8.5], [2.92, 13.46, 8.8], [2.73, 9.04, 8.94], [1.75, 15.31, 9.27], [3.36, 11.05, 9.14], [4.33, 16.23, 10.04], [1.13, 12.3, 10.27], [2.09, 9.44, 10.95], [3.7, 13.23, 11.0], [2.74, 11.34, 11.21], [2.74, 15.27, 11.48], [0.01, 8.92, 11.74], [0.0, 12.83, 11.92], [4.54, 10.96, 12.13], [0.66, 14.74, 12.24], [1.63, 11.85, 12.88], [3.88, 16.05, 13.26], [4.84, 13.15, 13.92], [0.96, 8.81, 13.98], [0.0, 15.07, 14.21], [-0.0, 10.84, 14.41], [2.75, 12.63, 14.71], [2.75, 8.41, 14.91], [1.79, 14.67, 15.14], [3.42, 10.33, 15.2], [4.38, 15.57, 15.86], [1.12, 11.63, 16.24], [2.09, 8.73, 16.9], [3.71, 12.53, 16.96], [2.75, 10.65, 17.19], [2.75, 14.56, 17.39], [-0.0, 8.22, 17.69], [5.5, 12.13, 17.89], [4.54, 10.25, 18.12], [0.67, 14.05, 18.18], [1.63, 11.15, 18.84], [3.88, 15.35, 19.22], [4.84, 12.45, 19.88], [0.96, 16.25, 19.94], [0.0, 14.37, 20.17], [-0.0, 10.15, 20.36], [2.75, 11.94, 20.67], [2.75, 15.85, 20.86], [1.79, 13.97, 21.09], [3.42, 9.63, 21.16], [4.38, 14.87, 21.81], [1.12, 10.94, 22.2], [2.1, 16.18, 22.86], [3.71, 11.83, 22.93], [2.75, 9.95, 23.14], [2.76, 13.87, 23.32], [0.01, 15.69, 23.59], [0.0, 11.41, 23.83], [4.53, 9.55, 24.09], [0.67, 13.35, 24.06], [1.62, 10.45, 24.79], [3.91, 14.66, 25.12], [4.89, 11.75, 25.84], [1.05, 15.56, 25.82], [0.06, 13.69, 26.02], [5.46, 9.4, 26.32], [2.81, 11.28, 26.54], [2.81, 15.15, 26.79], [1.82, 13.26, 26.98], [3.29, 9.09, 27.02], [4.54, 14.29, 27.63], [0.39, 14.59, 40.49], [1.6, 0.64, 40.58], [2.66, 15.94, 38.31], [5.42, 15.94, 38.27], [1.01, 14.99, 36.06], [2.19, 1.04, 36.06], [3.33, 0.1, 33.85], [0.56, 0.12, 33.87], [1.66, 15.54, 31.7], [2.92, 1.51, 31.65], [3.75, 0.69, 29.17], [1.05, 0.55, 29.35], [4.32, 0.63, 40.49], [0.03, 2.96, 40.58], [1.09, 1.99, 38.31], [3.84, 1.99, 38.27], [4.94, 1.04, 36.06], [0.62, 3.36, 36.06], [1.76, 2.44, 33.83], [4.51, 2.44, 33.86], [0.15, 1.56, 31.62], [1.32, 3.88, 31.66], [2.36, 2.84, 29.54], [5.16, 2.86, 29.3], [2.75, 2.96, 40.49], [3.96, 5.29, 40.58], [5.02, 4.31, 38.31], [2.27, 4.32, 38.27], [3.37, 3.36, 36.06], [4.55, 5.69, 36.06], [0.17, 4.79, 33.84], [2.94, 4.77, 33.87], [4.12, 3.84, 31.67], [5.35, 6.2, 31.56], [1.02, 5.07, 29.19], [3.64, 5.08, 29.53], [5.11, 7.61, 40.49], [0.81, 9.94, 40.58], [1.88, 8.96, 38.31], [4.63, 8.97, 38.27], [0.22, 8.01, 36.06], [1.4, 10.34, 36.06], [2.54, 9.43, 33.75], [5.29, 9.41, 33.85], [1.0, 8.55, 31.64], [2.23, 10.85, 31.42], [3.32, 9.64, 29.04], [0.55, 9.87, 29.3], [1.18, 5.28, 40.49], [2.39, 7.62, 40.58], [3.45, 6.64, 38.31], [0.7, 6.64, 38.27], [1.79, 5.69, 36.06], [2.97, 8.01, 36.06], [4.12, 7.1, 33.79], [1.38, 7.1, 33.85], [2.59, 6.19, 31.67], [3.77, 8.52, 31.5], [4.88, 7.49, 29.31], [1.99, 7.46, 29.44], [3.53, 9.93, 40.49], [4.75, 12.27, 40.58], [0.3, 11.29, 38.31], [3.06, 11.29, 38.27], [4.15, 10.34, 36.06], [5.33, 12.66, 36.06], [1.01, 11.71, 33.76], [3.74, 11.73, 33.82], [4.99, 10.82, 31.62], [0.59, 13.16, 31.55], [1.54, 12.27, 29.18], [4.25, 12.04, 29.43], [1.96, 12.26, 40.49], [3.17, 14.59, 40.58], [4.23, 13.61, 38.31], [1.48, 13.62, 38.27], [2.58, 12.66, 36.06], [3.76, 14.99, 36.06], [4.91, 14.06, 33.8], [2.15, 14.05, 33.84], [3.36, 13.18, 31.64], [4.47, 15.52, 31.57], [5.38, 14.46, 29.37], [2.58, 14.58, 29.56]], "relaxed_positions_A": [[3.83, 0.21, 7.42], [5.06, 5.6, 8.04], [0.91, 1.28, 8.13], [5.43, 7.57, 8.39], [5.49, 3.33, 8.5], [2.92, 5.33, 8.8], [2.73, 0.9, 8.94], [1.75, 7.17, 9.27], [3.36, 2.91, 9.14], [4.33, 8.09, 10.04], [1.13, 4.16, 10.27], [2.09, 1.3, 10.95], [3.7, 5.09, 11.0], [2.74, 3.21, 11.21], [2.74, 7.13, 11.48], [0.01, 0.78, 11.74], [0.0, 4.69, 11.92], [4.54, 2.82, 12.13], [0.66, 6.6, 12.24], [1.63, 3.71, 12.88], [3.88, 7.91, 13.26], [4.84, 5.01, 13.92], [0.96, 0.67, 13.98], [0.0, 6.93, 14.21], [0.0, 2.7, 14.41], [2.75, 4.5, 14.71], [2.75, 0.27, 14.91], [1.79, 6.53, 15.14], [3.42, 2.19, 15.2], [4.38, 7.43, 15.86], [1.12, 3.49, 16.24], [2.09, 0.59, 16.9], [3.71, 4.39, 16.96], [2.75, 2.51, 17.19], [2.75, 6.43, 17.39], [0.0, 0.08, 17.69], [5.5, 3.99, 17.89], [4.54, 2.11, 18.12], [0.67, 5.91, 18.18], [1.63, 3.01, 18.84], [3.88, 7.21, 19.22], [4.84, 4.31, 19.88], [0.96, 8.11, 19.94], [0.0, 6.23, 20.17], [0.0, 2.01, 20.36], [2.75, 3.8, 20.67], [2.75, 7.71, 20.86], [1.79, 5.83, 21.09], [3.42, 1.5, 21.16], [4.38, 6.73, 21.81], [1.12, 2.8, 22.2], [2.08, 8.04, 22.84], [3.71, 3.7, 22.93], [2.75, 1.83, 23.16], [2.73, 5.73, 23.35], [5.49, 7.56, 23.6], [-0.0, 3.3, 23.85], [4.55, 1.43, 24.1], [0.63, 5.23, 24.09], [1.64, 2.37, 24.83], [3.82, 6.55, 25.15], [4.83, 3.65, 25.86], [0.97, 7.46, 25.77], [5.48, 5.61, 26.05], [5.5, 1.24, 26.36], [2.8, 3.15, 26.66], [2.71, 7.13, 26.83], [1.71, 5.17, 27.04], [3.39, 0.82, 27.08], [4.47, 6.34, 27.66], [3.83, 8.35, 7.42], [5.06, 13.74, 8.04], [0.91, 9.42, 8.13], [5.43, 15.7, 8.39], [5.49, 11.47, 8.5], [2.92, 13.46, 8.8], [2.73, 9.04, 8.94], [1.75, 15.31, 9.27], [3.36, 11.05, 9.14], [4.33, 16.23, 10.04], [1.13, 12.3, 10.27], [2.09, 9.44, 10.95], [3.7, 13.23, 11.0], [2.74, 11.34, 11.21], [2.74, 15.27, 11.48], [0.01, 8.92, 11.74], [0.0, 12.83, 11.92], [4.54, 10.96, 12.13], [0.66, 14.74, 12.24], [1.63, 11.85, 12.88], [3.88, 16.05, 13.26], [4.84, 13.15, 13.92], [0.96, 8.81, 13.98], [0.0, 15.07, 14.21], [0.0, 10.84, 14.41], [2.75, 12.63, 14.71], [2.75, 8.41, 14.91], [1.79, 14.67, 15.14], [3.42, 10.33, 15.2], [4.38, 15.57, 15.86], [1.12, 11.63, 16.24], [2.09, 8.73, 16.9], [3.71, 12.53, 16.96], [2.75, 10.65, 17.19], [2.75, 14.56, 17.39], [0.0, 8.22, 17.69], [5.5, 12.13, 17.89], [4.54, 10.25, 18.12], [0.67, 14.05, 18.18], [1.63, 11.15, 18.84], [3.88, 15.35, 19.22], [4.84, 12.45, 19.88], [0.96, 16.25, 19.94], [0.0, 14.37, 20.17], [0.0, 10.15, 20.36], [2.75, 11.94, 20.67], [2.75, 15.85, 20.86], [1.79, 13.97, 21.09], [3.42, 9.63, 21.16], [4.38, 14.87, 21.81], [1.12, 10.94, 22.2], [2.1, 16.19, 22.84], [3.7, 11.83, 22.92], [2.75, 9.96, 23.15], [2.76, 13.88, 23.33], [0.01, 15.7, 23.59], [-0.0, 11.43, 23.82], [4.54, 9.56, 24.08], [0.66, 13.36, 24.03], [1.62, 10.47, 24.79], [3.92, 14.69, 25.1], [4.9, 11.77, 25.82], [1.05, 15.59, 25.77], [0.07, 13.72, 25.99], [5.47, 9.41, 26.34], [2.82, 11.3, 26.54], [2.81, 15.16, 26.77], [1.85, 13.28, 26.88], [3.3, 9.1, 27.02], [4.55, 14.33, 27.6], [0.35, 14.5, 40.52], [1.56, 0.56, 40.6], [2.62, 15.86, 38.34], [5.37, 15.86, 38.29], [0.97, 14.9, 36.08], [2.15, 0.95, 36.08], [3.32, 0.05, 33.85], [0.54, 0.07, 33.9], [1.78, 15.59, 31.77], [3.02, 1.56, 31.64], [3.7, 0.64, 29.13], [1.0, 0.49, 29.39], [4.28, 0.55, 40.52], [-0.01, 2.88, 40.6], [1.05, 1.9, 38.34], [3.8, 1.91, 38.29], [4.9, 0.95, 36.08], [0.57, 3.28, 36.08], [1.75, 2.4, 33.83], [4.5, 2.4, 33.9], [0.29, 1.59, 31.72], [1.42, 3.94, 31.62], [2.31, 2.78, 29.51], [5.12, 2.81, 29.4], [2.71, 2.87, 40.52], [3.92, 5.21, 40.6], [4.98, 4.23, 38.34], [2.23, 4.23, 38.29], [3.33, 3.28, 36.08], [4.5, 5.6, 36.08], [0.17, 4.75, 33.84], [2.93, 4.73, 33.9], [4.23, 3.88, 31.76], [5.43, 6.24, 31.53], [1.03, 4.98, 29.09], [3.61, 5.05, 29.6], [5.07, 7.53, 40.52], [0.77, 9.86, 40.6], [1.83, 8.88, 38.34], [4.59, 8.88, 38.29], [0.18, 7.93, 36.08], [1.36, 10.25, 36.08], [2.54, 9.38, 33.77], [5.27, 9.37, 33.89], [1.07, 8.59, 31.71], [2.28, 10.87, 31.46], [3.23, 9.62, 29.02], [0.48, 9.82, 29.36], [1.13, 5.2, 40.52], [2.35, 7.53, 40.6], [3.41, 6.55, 38.34], [0.66, 6.56, 38.29], [1.75, 5.6, 36.08], [2.93, 7.93, 36.08], [4.12, 7.05, 33.8], [1.36, 7.06, 33.88], [2.67, 6.25, 31.74], [3.84, 8.56, 31.49], [4.8, 7.46, 29.29], [1.93, 7.41, 29.5], [3.49, 9.85, 40.52], [4.7, 12.18, 40.6], [0.26, 11.2, 38.34], [3.02, 11.21, 38.29], [4.11, 10.25, 36.08], [5.29, 12.58, 36.08], [0.99, 11.67, 33.78], [3.72, 11.7, 33.86], [5.07, 10.86, 31.71], [0.64, 13.22, 31.58], [1.48, 12.19, 29.26], [4.21, 11.99, 29.5], [1.92, 12.18, 40.52], [3.13, 14.51, 40.6], [4.19, 13.53, 38.34], [1.44, 13.53, 38.29], [2.54, 12.58, 36.08], [3.72, 14.9, 36.08], [4.88, 14.03, 33.81], [2.13, 14.01, 33.89], [3.43, 13.22, 31.71], [4.55, 15.57, 31.53], [5.35, 14.36, 29.35], [2.55, 14.52, 29.6]], "largest_force_eV_per_A": 0.071}, "notes_on_the_results": {"known_limit": "Against measurements of liquid metals on crystals with a gap, this method's works of separation did worse than predicting no change. They are those of ideal, clean faces, and can be many times the measured ones, above all on diamond, SiC and nitrides. Our DFT code often warns that a k-mesh, which is shifted off Γ, lacks the crystal's symmetry. For 107 bulk crystals with that warning, the HSE06 gaps were within 0.1 eV of VASP's. Its effect on the slabs is untested. ", "warnings": ["The calculated cell of CuAu differs in shape from its measured one by over 5%, so the fit and the strains may not be the real crystal's."]}, "run_times": ["structure search with the learned potential PET-MAD and D3 (224 atoms): 383 s on 16 vCPUs (Intel Xeon).", "r²SCAN+rVV10 potentials and edges of a bulk crystal in our DFT code (10 atoms): 6 s on 16 vCPUs (AMD EPYC).", "HSE06 band edges of a bulk crystal in our DFT code (10 atoms): 25 s on 16 vCPUs (Intel Xeon).", "r²SCAN+rVV10 relaxation of a slab in our DFT code, 3 runs (84 to 224 atoms): 164 to 4,078 s each on 16 vCPUs (AMD EPYC, Intel Xeon).", "r²SCAN+rVV10 single point of a slab in our DFT code (224 atoms): 804 s on 60 vCPUs (Intel Xeon).", "r²SCAN+rVV10 single point of a slab in our DFT code, 2 runs (84 to 140 atoms): 155 to 235 s each on 16 vCPUs (Intel Xeon)."]}